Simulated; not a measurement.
{"series": "NiCl2* → NiCl* + Cl* on NiSi₂(111)", "what_changes": "the layer that covers the face", "about": "These values are gathered from the members' own records, and the series may have further members that aren't given here. A pair of members is compared in the methods that have both. The methods disagree on it if two put it in opposite orders, each by more than any stated margin, and it's otherwise too close to tell if one is within that margin. Signs are counted likewise. A percentage is null where the mean size is within the margin. Agreement between methods doesn't show that they're right.", "quantities": [{"quantity": "the top above the free molecule, in eV", "methods_and_checks": ["Plane-wave PAW DFT. rev-vdW-DF2 made the structures and vibrations, from starts that learned potentials proposed, and r²SCAN+rVV10, optB88-vdW and RPBE are single points on those structures. optB88-vdW is close kin to rev-vdW-DF2, so their agreement shows little. RPBE has no dispersion, so it binds large fragments too weakly, to the slab and to each other. A star marks what is adsorbed. Energies are electronic, with no zero-point energy unless they say so. PET-MAD ran with D3 dispersion. A covered cell keeps its whole layer, and no barrier to getting through that is counted. Against 15 barriers of small molecules on Ru, Rh, Ir and NiAl, derived from measurements (three are those of functionals that match molecular beams, one of them RPBE), the mean absolute error was 0.41 eV (46% of the mean size) in rev-vdW-DF2, 0.50 (55%) in r²SCAN+rVV10, 0.35 (39%) in optB88-vdW and 0.16 (18%) in RPBE. On average rev-vdW-DF2 put the 7 from the gas 0.56 eV (77%) too low, the 5 splittings on the surface 0.29 eV (31%) too low and the 3 recombinations 0.28 eV (22%) too high. In rev-vdW-DF2, 29 differences between them of over 0.2 eV (0.87 on average) were 58% off, and 86% had the right sign. So rev-vdW-DF2 missed our pass mark (0.2 eV and 25%, with differences under 50% off and 85% right in sign). RPBE met it. Trends between faces are barely tested. No measured case had a halogen, a precursor or a large ligand, or was on Mo or a silicide. That check is of clean faces. Among spectators only two values were checked, water's binding among O on Ru and CO's barrier to burning among O on Rh (with 0.44 of a layer, against the measured 0.5), and the mean absolute error was 0.18 eV (20% of the mean size) in rev-vdW-DF2, 0.33 (37%) in r²SCAN+rVV10, 0.18 (21%) in optB88-vdW and 0.27 (30%) in RPBE. These are too few for a pass."], "members": [{"member": "none", "rev-vdW-DF2": -3.12, "r²SCAN+rVV10": -2.84, "optB88-vdW": -3.09, "RPBE": -2.18}, {"member": "N(CH3)2*, 4 in the cell, or 3.5 a nm²", "note": "On the lowest proposed path DFT found no saddle, and its start relaxed straight to the products. Its own record lists doubts.", "rev-vdW-DF2": -3.03, "r²SCAN+rVV10": -2.68, "optB88-vdW": -3.04, "RPBE": -1.37}, {"member": "CH3*, 6 in the cell, or 5.2 a nm²", "note": "On the lowest proposed path DFT found no saddle, and its start relaxed straight to the products. Its own record lists doubts.", "rev-vdW-DF2": -3.13, "r²SCAN+rVV10": -2.82, "optB88-vdW": -3.17, "RPBE": -1.91}, {"member": "I*, 7 in the cell, or 6.1 a nm²", "note": "The Ni–Cl distance is already 2.76 Å in the minimum before this saddle, as such a bond is stretched in the reactant too. Its own record lists doubts.", "rev-vdW-DF2": -2.86, "r²SCAN+rVV10": -2.67, "optB88-vdW": -2.82, "RPBE": -1.32}, {"member": "H*, 9 in the cell, or 7.8 a nm²", "note": "Its own record lists doubts. ", "rev-vdW-DF2": -2.07, "r²SCAN+rVV10": -1.6, "optB88-vdW": -1.92, "RPBE": -0.93}, {"member": "Cl*, 10 in the cell, or 8.7 a nm²", "note": "Its own record lists doubts.", "rev-vdW-DF2": -0.38, "r²SCAN+rVV10": 0.23, "optB88-vdW": -0.27, "RPBE": 1.81}, {"member": "Ni*, 18 in the cell, or 15.6 a nm²", "rev-vdW-DF2": -3.2, "r²SCAN+rVV10": -3.06, "optB88-vdW": -3.11, "RPBE": -2.05}, {"member": "Si*, 18 in the cell, or 15.6 a nm²", "note": "Its own record lists doubts.", "rev-vdW-DF2": -3.14, "r²SCAN+rVV10": -2.87, "optB88-vdW": -3.05, "RPBE": -2.13}], "agreement": {"margin": 0.05, "all methods but RPBE": {"on_each_member's_sign": {"agree": 7, "disagree": 1}, "on_each_pair's_order": {"agree": 20, "disagree": 1, "too_close_to_tell": 7}}, "all methods": {"on_each_member's_sign": {"agree": 7, "disagree": 1}, "on_each_pair's_order": {"agree": 19, "disagree": 5, "too_close_to_tell": 4}}, "r²SCAN+rVV10 against rev-vdW-DF2": {"on_each_member's_sign": {"agree": 7, "disagree": 1}, "on_each_pair's_order": {"agree": 24, "disagree": 0, "too_close_to_tell": 4}, "mean_difference": 0.327, "mean_absolute_difference_as_percent_of_the_mean_size": 12.5, "mean_absolute_difference_in_changes_between_members_as_percent_of_their_mean_size": 19.1}, "optB88-vdW against rev-vdW-DF2": {"on_each_member's_sign": {"agree": 8, "disagree": 0}, "on_each_pair's_order": {"agree": 21, "disagree": 1, "too_close_to_tell": 6}, "mean_difference": 0.0575, "mean_absolute_difference_as_percent_of_the_mean_size": 2.7, "mean_absolute_difference_in_changes_between_members_as_percent_of_their_mean_size": 8.3}, "RPBE against rev-vdW-DF2": {"on_each_member's_sign": {"agree": 7, "disagree": 1}, "on_each_pair's_order": {"agree": 22, "disagree": 2, "too_close_to_tell": 4}, "mean_difference": 1.36, "mean_absolute_difference_as_percent_of_the_mean_size": 51.8, "mean_absolute_difference_in_changes_between_members_as_percent_of_their_mean_size": 51.1}}}]}